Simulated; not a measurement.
{"material": "amorphous Zr₆₇Y₃₃ oxide", "family": "amorphous high-κ oxides", "design": {"base": "Zr", "second": "Y", "second_percent": 33, "third": null, "third_percent": 0, "fourth": null, "fourth_percent": 0, "nitrogen": 0}, "nominal_atomic_percent": {"O": 64.73, "Y": 11.64, "Zr": 23.63}, "method": "One cell of this glass, which learned potentials quenched from the melt and DFT then relaxed. One cell's values scatter about the glass's. Springs kept the hot anions from pairing. So fast a quench leaves more disorder than a real glass has, and the composition may really crystallise or unmix. VASP then calculated the cells in r²SCAN+rVV10 at one k-point, without spin. A cell counts as relaxed if no force is over 0.15 eV/Å. A learned potential proposes how the ions follow a strain or a field, and directions in which it slides are pinned. That can leave one cell's modulus a fifth too high. The moduli are Voigt's averages, an upper bound. Neighbours are counted within 1.32 times the cation's usual distance to its three nearest anions, and their means are over the cations. The mean bond length averages each kind of bond's median. The formation energy is from the elements' crystals and molecules, whose runs had their own cutoff and k-meshes, with no correction. The electrons' responses are plain r²SCAN's. The spectrum is of independent electrons on a finer mesh, with the empty bands raised by HSE06's shift. Tauc's line is fitted where α is 30,000 to 200,000 per cm, and no gap is given where it ends well below the cells' lowest transitions. The index is at 633 nm, from ε∞ in a finite field, with that spectrum's dispersion.", "check_against_measurements": {"summary": "Against measurements on dense films and bulk glasses of oxides and oxynitrides, this method's mean error, and its root-mean-square error in a change, were: density 1% low and 5% (45 cases); Young's modulus 18% low and 21% (29 cases); index 1% high and 3% (34 cases); dielectric constant κ 3% low and 37% (76 cases); Tauc gap 13% low and 23% (31 cases, and 1 with no value). Over amorphous materials of all sorts, they were 1% high and 2% for 50 bond lengths, and 1% high and 13% for 53 coordination numbers. No formation energy or thermal conductivity was compared.", "properties": {"density": {"bar": "met", "least_change_taken_as_resolved": "12%"}, "Young's modulus": {"bar": "missed, with an error in a change of 21% (23% among films), against a bar of 11% and 64% for predicting no change", "least_change_taken_as_resolved": "26%"}, "refractive index": {"bar": "missed, with an error in a change of 4.1% among films, against a bar of 3.5% and 19% for predicting no change", "least_change_taken_as_resolved": "7%"}, "dielectric constant κ": {"bar": "missed, with an error in a change of 37% (45% among films), against a bar of 15% and 90% for predicting no change", "least_change_taken_as_resolved": "57%"}, "Tauc gap": {"bar": "missed, with an error in a change of 23%, against a bar of 9% and 39% for predicting no change", "least_change_taken_as_resolved": "26%"}, "mean bond length": {"bar": "missed, with an error in a change of 2.7% among films, against a bar of 2% and 22% for predicting no change", "least_change_taken_as_resolved": "4%"}, "mean coordination number": {"bar": "missed, with an error in a change of 13% (15% among films), against a bar of 10% and 69% for predicting no change", "least_change_taken_as_resolved": "17%"}}}, "known_limit": "In the comparison with measurements, five of nine films with much La or Zr had a calculated κ of 1.6 to 1.8 times the measured one, though two of LaLuO₃ had a third too little. So a rise in κ that comes from adding either may not be real.", "atoms_in_the_cell": {"O": 66, "Y": 12, "Zr": 24}, "density_g_per_cm3": 5.329, "youngs_modulus_gpa": 130.562, "mean_coordination": 6.389, "mean_bond_length_angstrom": 2.192, "formation_energy_ev_per_atom": -3.739, "static_dielectric_constant": 21.354, "refractive_index": 2.107, "tauc_gap_ev": 5.167, "bulk_modulus_gpa": 105.64, "shear_modulus_gpa": 50.448, "electronic_dielectric_constant": 4.297, "hse06_gap_between_levels_at_gamma_ev": 5.034, "failures": [], "structure_from_the_learned_potential": {"cubic_cell_side_angstrom": 11.047, "positions_angstrom": {"O": [[0.799, 10.755, 2.727], [5.252, 8.025, 7.856], [6.056, 0.49, 3.9], [4.187, 2.072, 10.133], [2.315, 9.091, 8.556], [4.578, 8.325, 5.055], [0.698, 2.921, 6.487], [2.77, 8.002, 0.401], [8.206, 8.902, 10.05], [11.029, 4.424, 2.268], [10.226, 2.412, 3.898], [1.882, 5.536, 5.567], [8.499, 10.14, 3.286], [8.004, 0.642, 9.591], [7.795, 4.222, 3.815], [5.632, 4.174, 2.344], [0.452, 0.281, 10.004], [0.948, 3.187, 9.468], [2.31, 0.8, 8.204], [8.091, 1.887, 2.406], [10.453, 10.975, 4.897], [7.789, 8.345, 7.334], [5.826, 10.714, 10.557], [3.358, 6.422, 8.95], [10.277, 5.445, 9.734], [5.67, 10.82, 7.926], [6.571, 9.606, 5.524], [4.463, 6.869, 2.821], [1.09, 5.835, 7.886], [5.111, 5.706, 0.381], [2.92, 4.362, 0.398], [7.481, 6.987, 4.5], [9.732, 5.994, 7.06], [1.635, 10.612, 6.141], [6.376, 8.669, 2.034], [4.121, 0.408, 5.879], [2.242, 2.059, 4.283], [6.947, 5.471, 6.605], [2.306, 5.431, 3.054], [5.856, 2.686, 5.147], [10.328, 0.729, 7.815], [2.047, 8.103, 5.787], [3.553, 3.312, 6.766], [9.229, 3.097, 8.913], [10.153, 8.348, 1.454], [10.609, 8.655, 7.137], [3.922, 10.154, 2.772], [7.375, 6.214, 9.37], [2.667, 10.952, 0.348], [11.022, 8.763, 9.721], [1.788, 8.004, 3.219], [8.369, 5.311, 1.416], [8.201, 0.677, 5.944], [9.798, 3.007, 0.419], [1.523, 2.26, 0.943], [9.209, 3.556, 6.345], [4.704, 1.935, 1.876], [10.447, 5.669, 4.549], [4.436, 5.895, 6.035], [6.579, 3.081, 10.642], [9.744, 0.087, 0.91], [4.932, 4.593, 8.506], [10.557, 8.247, 4.567], [6.345, 2.234, 7.629], [1.098, 6.112, 0.622], [5.476, 8.206, 10.358]], "Y": [[6.567, 6.143, 2.499], [3.656, 9.522, 6.938], [1.035, 3.896, 4.225], [2.752, 1.007, 2.401], [0.601, 9.828, 0.621], [1.53, 7.243, 9.696], [8.295, 4.533, 10.364], [8.3, 9.386, 1.109], [9.282, 7.494, 8.796], [4.353, 9.516, 0.643], [8.819, 9.51, 5.506], [0.021, 6.78, 2.556]], "Zr": [[6.264, 2.408, 3.196], [9.17, 3.652, 2.361], [2.524, 1.591, 6.277], [6.221, 7.464, 6.161], [0.291, 6.923, 6.089], [4.797, 3.518, 0.538], [3.155, 6.213, 1.339], [3.021, 5.21, 7.381], [9.777, 0.539, 2.939], [8.578, 5.24, 5.384], [6.542, 9.318, 9.055], [9.733, 1.393, 9.95], [0.752, 4.07, 0.32], [9.955, 1.671, 6.072], [5.608, 9.587, 3.655], [6.098, 1.387, 9.507], [6.178, 0.723, 6.073], [2.234, 1.483, 10.108], [10.633, 4.217, 8.026], [5.364, 6.386, 9.514], [5.656, 3.91, 6.784], [1.016, 9.58, 4.456], [0.661, 10.163, 8.188], [3.139, 6.844, 4.424]]}}, "structure_relaxed_by_dft": {"cubic_cell_side_angstrom": 11.035, "positions_angstrom": {"O": [[0.818, 10.696, 2.709], [5.241, 7.999, 7.837], [6.051, 0.5, 3.887], [4.207, 2.055, 10.151], [2.308, 9.067, 8.543], [4.575, 8.294, 5.054], [0.701, 2.907, 6.503], [2.699, 8.042, 0.395], [8.203, 8.907, 10.003], [0.03, 4.415, 2.286], [10.236, 2.402, 3.895], [1.859, 5.528, 5.543], [8.497, 10.159, 3.266], [8.049, 0.709, 9.693], [7.793, 4.162, 3.837], [5.678, 4.211, 2.315], [0.491, 0.247, 9.999], [0.868, 3.105, 9.477], [2.321, 0.789, 8.198], [8.096, 1.887, 2.397], [10.469, 10.938, 4.885], [7.774, 8.325, 7.312], [5.902, 10.678, 10.608], [3.353, 6.458, 8.87], [10.297, 5.453, 9.735], [5.696, 10.826, 7.961], [6.545, 9.606, 5.537], [4.457, 6.976, 2.767], [1.073, 5.81, 7.865], [5.075, 5.737, 0.386], [2.888, 4.429, 0.294], [7.467, 6.975, 4.487], [9.708, 5.978, 7.04], [1.632, 10.571, 6.135], [6.367, 8.729, 2.011], [4.131, 0.378, 5.893], [2.203, 1.997, 4.294], [6.926, 5.453, 6.613], [2.524, 5.25, 3.07], [5.837, 2.68, 5.159], [10.325, 0.735, 7.819], [2.044, 8.081, 5.733], [3.547, 3.293, 6.735], [9.187, 3.136, 8.935], [10.039, 8.424, 1.407], [10.595, 8.633, 7.09], [3.864, 10.117, 2.815], [7.36, 6.212, 9.38], [2.692, 10.943, 0.361], [11.005, 8.728, 9.679], [1.723, 7.824, 3.167], [8.463, 5.391, 1.487], [8.205, 0.664, 5.942], [9.797, 3.043, 0.451], [1.566, 2.284, 0.951], [9.197, 3.523, 6.351], [4.685, 1.986, 1.904], [10.406, 5.633, 4.529], [4.429, 5.875, 6.011], [6.566, 3.129, 10.65], [9.793, 0.165, 0.893], [4.877, 4.562, 8.525], [10.525, 8.223, 4.522], [6.343, 2.226, 7.649], [1.046, 6.136, 0.674], [5.449, 8.193, 10.338]], "Y": [[6.554, 6.214, 2.44], [3.637, 9.474, 6.921], [1.089, 3.885, 4.205], [2.761, 1.001, 2.408], [0.621, 9.771, 0.608], [1.516, 7.207, 9.68], [8.308, 4.56, 10.404], [8.203, 9.57, 1.012], [9.272, 7.477, 8.782], [4.356, 9.487, 0.665], [8.802, 9.482, 5.477], [10.841, 6.801, 2.501]], "Zr": [[6.275, 2.434, 3.202], [9.191, 3.647, 2.4], [2.527, 1.565, 6.282], [6.213, 7.438, 6.142], [0.271, 6.888, 6.048], [4.781, 3.553, 0.537], [3.099, 6.241, 1.361], [3.0, 5.192, 7.354], [9.802, 0.538, 2.927], [8.551, 5.206, 5.396], [6.527, 9.275, 9.014], [9.8, 1.44, 9.98], [0.753, 4.088, 0.33], [9.961, 1.648, 6.053], [5.584, 9.586, 3.663], [6.128, 1.38, 9.54], [6.179, 0.72, 6.076], [2.25, 1.466, 10.11], [10.613, 4.182, 8.013], [5.336, 6.369, 9.493], [5.635, 3.884, 6.798], [1.02, 9.541, 4.433], [0.653, 10.141, 8.169], [3.151, 6.807, 4.396]]}}, "run_times": ["melt and quench on the learned potential PET-MAD-S 1.6 (with VASP's single points, to correct its pressure), 6 runs (102 atoms): 3,459 to 13,391 s each on 4 vCPUs (AMD EPYC, Intel Xeon).", "r²SCAN+rVV10 relaxation in VASP, 6 runs (102 atoms): 459 to 860 s each on 16 vCPUs (AMD EPYC).", "r²SCAN response to a field in VASP, 4 runs (102 atoms): 1,248 to 3,194 s each on 16 vCPUs (AMD EPYC, Intel Xeon).", "r²SCAN+rVV10 force constants in VASP, 4 runs (102 atoms): 544 to 1,211 s each on 16 vCPUs (AMD EPYC, Intel Xeon).", "r²SCAN+rVV10 elastic constants in VASP, 6 runs (102 atoms): 848 to 1,456 s each on 16 vCPUs (AMD EPYC, Intel Xeon).", "HSE06 levels in VASP, 4 runs (102 atoms): 233 to 412 s each on 16 vCPUs (Intel Xeon).", "r²SCAN optical spectrum in VASP, 4 runs (102 atoms): 606 to 1,803 s each on 16 vCPUs (AMD EPYC, Intel Xeon)."]}